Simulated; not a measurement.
{"formula": "FeSe2", "space_group": "Pnnm", "property": "sound speeds, the Debye temperature, and rough estimates of the thermal conductivity", "method": {"name": "Christoffel's equation for sound, starting from the crystal as relaxed in AM05", "program": "VASP 6.6.1", "run_in": "AM05", "by_quantity": ["Debye temperature, longitudinal speed of sound, transverse speed of sound: AM05, from the elastic constants"], "in_general": "The elastic constants, from strained cells in the ground state's own method, give the speeds and the Debye temperature. Cahill's model gives the conductivity of a glass, and Slack's formula a rough one for the crystal, with no scattering calculated and the anharmonicity guessed from Poisson's ratio. In our test on 51 measured crystals, with r²SCAN's elastic constants, Slack's was typically off by a factor of 2.6, either way. The ground state's own program gives the stresses. Our own scripts fit the elastic constants to them, and apply the published formulas."}, "values": {"longitudinal_sound_speed_of_a_polycrystal_in_km/s": 6.08, "shear_sound_speed_of_a_polycrystal_in_km/s": 3.72, "Debye_mean_of_the_sound_speeds_in_km/s": 4.09, "highest_sound_speed_in_any_direction_in_km/s": 6.66, "lowest_sound_speed_in_any_direction_in_km/s": 3.18, "acoustic_impedance_of_a_polycrystal_in_MRayl": 45.5, "Debye_temperature_from_the_elastic_constants_in_K": 485, "least_lattice_thermal_conductivity_at_300_K_by_Cahill's_model_in_W/(m_K)": 1.03, "lattice_thermal_conductivity_at_300_K_by_Slack's_formula_in_W/(m_K)": 41.1}, "structure": {"cell": {"a": 4.716, "b": 5.682, "c": 3.542}, "sites": [["Fe", "2a", 0, 0, 0], ["Se", "4g", 0.219, 0.3668, 0]], "relaxed_in": "AM05", "starting_structure": "a measured one from the Crystallography Open Database"}, "notes_on_the_results": {"notes": ["Sound, from the elastic constants by VASP's AM05: in a polycrystal 6.08 km/s lengthwise and 3.72 in shear, from a bulk modulus of 138 GPa, a shear modulus of 104 GPa and a density of 7.48 g/cm³. Its acoustic impedance is 45.5 MRayl.", "The three waves' speeds in km/s are 5.69, 4.18 and 3.96 along a; 6.66, 4.18 and 3.20 along b; 5.92, 3.96 and 3.20 along c. Over all directions they range from 3.18 to 6.66.", "Debye temperature: 485 K, from a mean speed of 4.09 km/s, which is over the single crystal's directions and weights the slowest waves most.", "Cahill's model gives 1.03 W/(m K) at 300 K for the conductivity that its lattice would have as a glass, which is roughly the least that it could have.", "Slack's formula gives 41 W/(m K) at 300 K, for 6 atoms in the primitive cell and a Grüneisen parameter of 1.28, which is only guessed from Poisson's ratio, 0.20. No scattering of phonons was calculated."]}, "run_times": {"this_calculation": ["The learned potential PET-OMat, finite-difference Hessian to precondition DFT's relaxation, 6 runs (6 atoms): 10 to 15 s each on 4 vCPUs, summing to 81 s.", "VASP, AM05 relaxation in a fixed cell for the elastic constants, 6 runs (6 atoms, 3,192 k-points): from 6.4 min (2 steps) to 13 min (3 steps) on 16 vCPUs, summing to 54 min.", "Together these used 15 vCPU-hours."]}}